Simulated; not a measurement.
{"formula": "Ca5Au6In", "space_group": "Immm", "property": "relaxed structure and formation energy", "method": {"name": "r²SCAN", "program": "dft", "known_error": "On alloys and other crystals with few anions or none in our tests, it missed measured formation enthalpies by 0.05 eV per atom and volumes by 1.5% on average. Its competing phases and elements may have used any of our builds. Put on one zero, their energies agreed within 0.13 meV per atom in nine of ten, but about one magnetic run in fifty ended in another state."}, "notes": ["A learned potential took the relaxation's first steps, and DFT finished it. No distortion of lower symmetry was looked for, except any that an order of spins or orbitals brings, so the crystal may be unstable against one.", "The values with spin–orbit coupling rest on a further run, with no atom moved. All the others leave it out.", "The hull is built from a list of measured and predicted phases of these elements, in the same method. Most of those were relaxed by a learned potential and then loosely by DFT, which in a few left the potential's cell as it was.", "In our tests the cohesive energies of 22 transition metals missed by 0.4 eV per atom on average, and a compound carries its elements' errors in proportion.", "The states at the Fermi level are averaged over about 0.1 eV.", "A label such as Ca1 counts that element's sites, in the structure's order.", "The formation energy is relative to fcc Ca, fcc Au and tetragonal In.", "Our list of phases has no other structure of this formula, so none was compared."], "structure": {"cell": {"a": 5.051, "b": 7.208, "c": 15.039}, "sites": [["Ca", "2a", 0, 0, 0], ["Ca", "4i", 0, 0, 0.3401], ["Ca", "4j", 0.5, 0, 0.1689], ["Au", "4h", 0, 0.2576, 0.5], ["Au", "8l", 0, 0.2484, 0.1668], ["In", "2d", 0.5, 0, 0.5]], "relaxed_in": "r²SCAN", "before_relaxation": {"source": "a calculated one from the Alexandria database", "space_group": "Immm", "cell": {"a": 5.131, "b": 7.213, "c": 15.231}, "sites": [["Ca", "2a", 0, 0, 0], ["Ca", "4i", 0, 0, 0.3409], ["Ca", "4j", 0.5, 0, 0.1693], ["Au", "4h", 0, 0.2606, 0.5], ["Au", "8l", 0, 0.2467, 0.1685], ["In", "2d", 0.5, 0, 0.5]]}}, "values": {"formation_energy_eV_per_atom": -0.757, "energy_above_hull_meV_per_atom": 60, "cohesive_energy_eV_per_atom": 3.54, "band_gap_eV": 0.0, "states_at_fermi_level_per_eV_per_atom": 0.5, "unenhanced_sommerfeld_coefficient_mJ_per_K2_per_mol_of_atoms": 1.18, "density_g_per_cm3": 9.08, "volume_Å3_per_atom": 22.81, "magnetic_order": "none", "formation_energy_with_spin_orbit_eV_per_atom": -0.756, "band_gap_with_spin_orbit_eV": 0.0, "states_at_fermi_level_with_spin_orbit_per_eV_per_atom": 0.43, "dimensions_of_bonding": 3, "is_polar": false, "nearest_neighbours_Å": {"Ca–Au": 3.04, "Au–In": 3.1}, "neighbours": {"Ca1": "8 Au (4 at 3.07 and 4 at 3.08 Å), 4 Ca at 3.58 Å and 2 In at 3.60 Å", "Ca2": "8 Au (2 at 3.04, 4 at 3.11 and 2 at 3.16 Å), 2 In at 3.49 Å and 4 Ca at 3.61 Å", "Ca3": "8 Au (2 at 3.07, 2 at 3.08 and 4 at 3.10 Å) and 6 Ca (2 at 3.58 and 4 at 3.61 Å)", "Au1": "6 Ca (2 at 3.04, 2 at 3.07 and 2 at 3.08 Å), 2 In at 3.13 Å and 5 Au (1 at 3.49 and 4 at 3.56 Å)", "Au2": "7 Ca at 3.07 to 3.16 Å, 1 In at 3.10 Å and 6 Au (4 at 3.56, 1 at 3.58 and 1 at 3.63 Å)", "In": "8 Au (4 at 3.10 and 4 at 3.13 Å) and 6 Ca (4 at 3.49 and 2 at 3.60 Å)"}, "lowest_mixture_of_other_formulas": [{"formula": "Ca3Au3In", "space_group": "Pnma", "share_of_atoms": 0.583, "formation_energy_eV_per_atom": -0.821, "structure_is_from": "the Materials Project"}, {"formula": "Ca7Au10", "space_group": "Cmce", "share_of_atoms": 0.283, "formation_energy_eV_per_atom": -0.817, "structure_is_by_analogy": true}, {"formula": "Ca3Au5", "space_group": "P-62m", "share_of_atoms": 0.133, "formation_energy_eV_per_atom": -0.8, "structure_is_from": "Alexandria"}], "energy_above_that_mixture_meV_per_atom": 60}, "notes_on_the_results": {"notes": ["No lower state came from starting with parallel or opposed spins."]}, "run_times": {"relaxation_and_ground_state": ["The learned potential PET-MAD, first guess at the structure, which DFT may not use (12 atoms): 10 s on 4 vCPUs (Intel Xeon).", "r²SCAN single point, 10 runs (12 atoms): from 12 s (48 k-points, spin-polarised) to 34 s (135 k-points, spin-polarised, light settings) on 4 vCPUs (AMD EPYC), summing to 3.5 min.", "r²SCAN single point, 2 runs: 12 s (12 atoms, 320 k-points) and 19 s (24 atoms, 64 k-points, spin-polarised, light settings) on 16 vCPUs (AMD EPYC).", "r²SCAN relaxation (12 atoms, 144 k-points, 4 steps): 11 s on 16 vCPUs (AMD EPYC).", "r²SCAN single point with band energies (12 atoms, 160 k-points, bands at 162 k-points): 19 s on 16 vCPUs (AMD EPYC).", "r²SCAN single point with density of states (12 atoms, 72 k-points, 576-point k-mesh for the density of states): 13 s on 16 vCPUs (AMD EPYC).", "r²SCAN+SOC single point with density of states (12 atoms, 72 k-points, 576-point k-mesh for the density of states): 57 s on 16 vCPUs (AMD EPYC).", "Together these used 50 vCPU-minutes."]}}